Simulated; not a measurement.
{"formula": "Pb4Zr3TiO12", "space_group": "Pm", "property": "surface energy and band edges", "of": {"face": "(0 1 1)", "terminations": ["2 O, with Pb at 0.26 Å beneath it as cut", "O, with Zr at 0.14 Å beneath it as cut"]}, "method": {"name": "r²SCAN on a slab", "program": "dft"}, "notes": ["The slab's two sides differ, so its energy and stress are their means, and any pair of numbers is in the order of the terminations.", "The slab is bare and stoichiometric. A learned potential (PET-OMat) chose its cut.", "The values leave out spin–orbit coupling.", "The remaining notes are on the crystal's structure and ground state.", "In a wide-gap oxide of Ti, V, Nb, Ta, Mo or W, the gap in r²SCAN is typically 0 to 15% below the measured edge of absorption, by our tests.", "With spin–orbit coupling a gap in r²SCAN is usually too narrow, so it needn't be nearer the real one than the gap without."], "caution": "Some of these results are doubtful; see the notes after them.", "values": {"mean_surface_energy_J_per_m2": null, "ionisation_energy_eV": null, "electron_affinity_eV": null}, "structure": {"cell": {"a": 4.212, "b": 11.591, "c": 5.823, "beta": 91.01}, "sites": [["Pb", "1a", 0, 0, 0], ["Pb", "1b", -0.0028, 0.5, -0.0048], ["Pb", "2c", 0.9923, 0.2619, 0.4875], ["Zr", "1a", 0.5539, 0, 0.4537], ["Zr", "2c", 0.552, 0.2543, 0.9497], ["Ti", "1b", 0.532, 0.5, 0.451], ["O", "1a", 0.0767, 0, 0.4091], ["O", "1b", 0.1089, 0.5, 0.4264], ["O", "2c", 0.0753, 0.2604, 0.916], ["O", "2c", 0.6038, 0.1205, 0.1707], ["O", "2c", 0.6057, 0.3793, 0.6688], ["O", "2c", 0.6053, 0.1352, 0.6739], ["O", "2c", 0.6121, 0.3836, 0.1927]], "relaxed_in": "r²SCAN", "starting_structure": "a calculated one from the Materials Project", "slab": {"atoms": 60, "thickness_A": 15.6, "surface_cell": {"a": 4.21, "b": 12.97, "gamma": 90.5}}}, "ground_state": {"method": "r²SCAN", "program": "dft", "energy_above_hull_meV_per_atom": 31, "magnetic_order": "none"}, "notes_on_the_results": {"notes": ["As cut, the slab has an electric field inside, from a polar cut or from charge that passes between its sides, and it wasn't relaxed. Another termination of this face needn't have one. Such a field tilts a slab's levels, and makes its energy depend on its thickness. So its figures are unreliable, and none is given as a value.", "The cut breaks 7.3 Pb–O (2.40 to 2.72 Å), 5.5 Zr–O (2.13 to 2.20 Å) and 1.8 Ti–O (1.91 Å) bonds per nm², besides 5.5 Pb–O (2.83 to 2.94 Å) contacts, for the two new faces together."], "on_the_method": {"known_error": "None applies, since it gives no value."}}, "run_times": {"this_property": ["The learned potential PET-OMat, first guess at the structure, which DFT may not use (20 atoms): 15 s on 4 vCPUs (AMD EPYC).", "The learned potential PET-OMat, screening and relaxations of candidate slabs, 5 runs (at most 128 atoms): from 1.7 min (1 face) to 12 min (14 faces) on 16 vCPUs, summing to 22 min.", "r²SCAN single point, 25 runs: from 14 s (40 atoms, 6 k-points, cell with vacuum) to 11 min (120 atoms, 35 k-points, cell with vacuum) on 16 vCPUs (AMD EPYC), summing to 65 min.", "r²SCAN single point (200 atoms, 28 k-points, cell with vacuum): 11 min on 32 vCPUs (AMD EPYC).", "r²SCAN single point, 3 runs (20 atoms): from 17 s (50 k-points) to 26 s (48 k-points) on 4 vCPUs, summing to 61 s.", "r²SCAN relaxation in a fixed cell, 2 runs (6 k-points, cell with vacuum): 49 s (40 atoms, 11 steps) and 90 s (80 atoms, 9 steps) on 16 vCPUs (AMD EPYC).", "r²SCAN single point with band energies (80 atoms, 12 k-points, bands at 29 k-points, cell with vacuum): 2.3 min on 16 vCPUs (AMD EPYC).", "r²SCAN single point with band energies, 2 runs (20 atoms, bands at 1 k-point): 17 s (20 k-points) and 17 s (24 k-points) on 4 vCPUs (AMD EPYC).", "HSE06 single point with band energies (20 atoms, 20 k-points, bands at 5 k-points): 45 s on 16 vCPUs (AMD EPYC).", "HSE06 single point (40 atoms, 6 k-points, cell with vacuum): 18 min on 16 vCPUs (AMD EPYC).", "Together these used 35 vCPU-hours.", "These runs were for 9 cuts of its faces together."]}}